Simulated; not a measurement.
{"formula": "Ba2AlGe", "space_group": "P2_1/m", "property": "electric field gradients and quadrupole couplings", "method": {"name": "r²SCAN", "program": "dft", "known_error": "In our tests on 74 crystals, none a known magnet or with a U, 83 quadrupole couplings lay typically 10% from the measured ones, but small ones can be far off, and in four salts with nearly degenerate d orbitals Fe's Mössbauer splittings were mostly 1.6 to 3 times too large."}, "notes": ["The gradients are for atoms at rest. Vzz is the tensor's principal value of largest size. A coupling is the size of eQVzz/h, for the isotope's tabulated quadrupole moment Q (Stone, IAEA, INDC(NDS)-0833, 2021). A site's number counts its element's sites in the structure's order.", "The gradients are those of the magnetic state, whose order, uneven filling of the orbitals or slight distortion can give a site a gradient or an asymmetry that the structure's symmetry forbids. Where it makes a site's atoms differ, the largest is given. An NQR line leaves out the hyperfine field of that order, which would split it."], "caution": "Some of these results are doubtful; see the notes after them.", "structure": {"cell": {"a": 6.823, "b": 4.391, "c": 9.915, "beta": 107.6}, "sites": [["Ba", "2e", 0.2036, 0.25, 0.4276], ["Ba", "2e", 0.7151, 0.25, 0.9317], ["Al", "2e", 0.6653, 0.25, 0.2764], ["Ge", "2e", 0.1563, 0.25, 0.783]], "relaxed_in": "r²SCAN", "starting_structure": "a calculated one from the Alexandria database"}, "values": {"sites": {"Ba1": {"Vzz_1e21_V_per_m2": -2.72, "asymmetry": 0.05, "isotope": "137Ba", "quadrupole_coupling_size_MHz": 15.5, "highest_NQR_line_MHz": 7.75}, "Ba2": {"Vzz_1e21_V_per_m2": -2.05, "asymmetry": 0.2, "isotope": "137Ba", "quadrupole_coupling_size_MHz": 11.7, "highest_NQR_line_MHz": 5.89}, "Al": {"Vzz_1e21_V_per_m2": -1.15, "asymmetry": 0.69, "Vzz_axis": "at 56° to its shortest bond (to Ge)", "isotope": "27Al", "quadrupole_coupling_size_MHz": 4.06, "highest_NQR_line_MHz": 1.13}, "Ge": {"Vzz_1e21_V_per_m2": -3.19, "asymmetry": 0.6, "isotope": "73Ge", "quadrupole_coupling_size_MHz": 15.1, "highest_NQR_line_MHz": 2.44}}}, "ground_state": {"method": "r²SCAN", "program": "dft", "energy_above_hull_meV_per_atom": 48, "magnetic_order": "antiferromagnetic"}, "notes_on_the_results": {"notes": ["By Löwdin's projections, Al's p orbital along the axis of Vzz holds 0.82 electrons, and the two across it 0.67 each on average. These counts move charge from anions to cations, so they compare only between sites with like neighbours, and to about 0.03 electron. In our tests an imbalance of under 0.2 electron followed the gradient poorly.", "At Ba1, Ba2 and Ge, a coarser mesh of k-points may change the gradient by up to a quarter, or by 0.04 × 10²¹ V/m² where it is small.", "The remaining notes are on the crystal's structure and ground state.", "Each spin is spread over several atoms or lies between them. The spin density's absolute value adds up to 0.82 μB per formula unit, and the moments within atomic spheres, without their signs, to 0.15. The state that counts as parallel spins has a net moment of 0.79 μB per formula unit. DFT often gives a metal weak moments that the real one lacks, so this one's may not be real."]}, "run_times": {"this_property": ["r²SCAN single point with electric field gradients, 2 runs (8 atoms, spin-polarised): 7.8 min (700 k-points) and 34 min (1,400 k-points) on 4 vCPUs (Intel Xeon).", "r²SCAN single point (8 atoms, 324 k-points, spin-polarised): 4.6 min on 4 vCPUs (Intel Xeon).", "Together these used 3.1 vCPU-hours."]}}